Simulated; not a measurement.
{"formula": "TiRhP", "space_group": "P-62m", "property": "Bader charges", "method": {"name": "r²SCAN, with Bader's analysis of the density", "program": "our DFT code", "known_error": "In our tests on over 100 crystals, our DFT code's and VASP's mean charges of an element differed by 0.01 e in the median, and by about 0.3 e at most, in perchlorates, where our DFT code's match a calculation with all the electrons."}, "notes": ["Sites are numbered by element in the order of the structure's list, and are given only where an element's atoms differ by 0.05 e or more.", "A Bader charge is not an oxidation state: in a salt it's usually smaller, and in an alloy it also counts how the atoms share the space.", "Our own script averages the atoms' charges, and gives any maximum of the density on a bond between two like atoms of a non-metal or metalloid to those atoms.", "Electrons between the atoms, as in an electride, count as an atom's unless the density has a maximum there."], "caution": "The crystal's structure or ground state is in some doubt; see the notes after the results.", "values": {"mean_charges_e": {"Ti": 1.51, "Rh": -0.58, "P": -0.93}, "charges_of_unlike_sites_e": {"P1": -0.7, "P2": -1.05}, "mean_basin_volumes_Å3": {"Ti": 9.6, "Rh": 16.0, "P": 15.6}}, "structure": {"cell": {"a": 6.25, "c": 3.654}, "sites": [["Ti", "3f", 0.41, 0, 0], ["Rh", "3g", 0.7398, 0, 0.5], ["P", "1a", 0, 0, 0], ["P", "2d", "1/3", "2/3", 0.5]], "relaxed_in": "r²SCAN", "starting_structure": "a calculated one from the Open Quantum Materials Database"}, "ground_state": {"method": "r²SCAN", "program": "our DFT code", "energy_above_hull_meV_per_atom": 55, "magnetic_order": "none"}, "notes_on_the_results": {"notes": ["The remaining notes are on the crystal's structure and ground state.", "The crystal lies 55 meV per atom above another structure of this formula, one built by analogy with a form of TiRhAs, in space group Pnma."]}, "run_times": {"this_property": ["Our DFT code, r²SCAN single point with Bader charges (9 atoms, 896 k-points): 38 s on 4 vCPUs (Intel Xeon)."]}}